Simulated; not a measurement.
{"formula": "NaBaCrCl6", "space_group": "P312", "property": "magnetic ground state among collinear orders", "method": {"name": "r²SCAN+U+rVV10 (U = 1 eV on Cr)", "program": "dft", "known_error": "On oxides and halides with a U in our tests, it told rightly whether a magnet has a net moment or is an antiferromagnet in 158 of 184, missed measured ordered moments by 0.3 μB on average, and gave an order to 10 of 11 that really have none. Its competing phases and elements may have used any of our builds. Put on one zero, their energies agreed within 0.13 meV per atom in nine of ten, but about one magnetic run in fifty ended in another state."}, "notes": ["The moments are spins alone, and a site's is that within a sphere whose radius is about 0.4 of its atom's shortest bond.", "In our tests on five chlorides and bromides, the gap in r²SCAN with a U was up to 1.5 eV too narrow."], "caution": "Some of these results are doubtful; see the notes after them.", "structure": {"cell": {"a": 6.708, "c": 6.35}, "sites": [["Na", "1a", 0, 0, 0], ["Ba", "1d", "1/3", "2/3", 0.5], ["Cr", "1e", "2/3", "1/3", 0], ["Cl", "6l", 0.3732, 0.0544, 0.7827]], "relaxed_in": "r²SCAN+U+rVV10 (U = 1 eV on Cr)", "starting_structure": "a calculated one from the Alexandria database"}, "values": {"magnetic_order": "antiferromagnetic", "kind_of_order_is_decided_in_this_method": false, "net_moment_μB_per_formula_unit": 0.0, "site_moments_μB": {"Cr": [2.75, -2.75]}, "list_of_orders": [{"order": "the ground state's order (spins opposed in all of the Cr–Cr pairs at 6.35 Å and 2/3 at 6.71 Å)", "energy_meV_per_magnetic_atom": -0.4}, {"order": "spins opposed in all of the Cr–Cr pairs at 6.35 Å and none at 6.71 Å", "energy_meV_per_magnetic_atom": -0.3}, {"order": "spins opposed in none of the Cr–Cr pairs at 6.35 Å and 2/3 at 6.71 Å", "energy_meV_per_magnetic_atom": 0.0}, {"order": "parallel spins", "energy_meV_per_magnetic_atom": 0}]}, "ground_state": {"method": "r²SCAN+U+rVV10", "program": "dft", "energy_above_hull_meV_per_atom": 67}, "notes_on_the_results": {"notes": ["By their coarse meshes of k-points, the list's energies can be several meV off.", "The lowest orders that were compared lie within 1 meV per magnetic atom of each other, so in this method the crystal would order only below about 10 K, if at all, unless other pairs of spins couple more strongly.", "The magnetic order is undecided, since the lowest states are too close to rank with confidence. One of them has a net moment of 3.0 μB per formula unit, and the values are for another. Spins are opposed in all of the Cr–Cr pairs at 6.35 Å and in 2/3 at 6.71 Å. The spins form alternating (101) layers, 4.3 Å apart. With its spins parallel, the net moment is 3.00 μB per formula unit, which counts the spin outside the spheres too.", "This is the lowest state found from five collinear starts. The list's distances and energies, per Cr, are from rougher runs with fewer k-points, on the structure relaxed from parallel spins. With the full k-points, and relaxed only where that promised a gain, this state lies 0.4 meV per Cr below parallel spins. Relaxing this order promised next to no gain, so its structure is the one to which the parallel start relaxed. The gap depends on the order: in r²SCAN+U+rVV10 and on the same k-points, another state, with a net moment of 3.0 μB per formula unit, has a gap that is 0.13 eV narrower. The list leaves out the state without moments, which lies at +3328."]}}